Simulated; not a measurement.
{"subject": "Diffusion of one Ta adatom on monolayer MoSe₂", "series": ["Adatoms on monolayer MoSe₂, in which the adatom changes", "Ta adatoms on free-standing monolayers, in which the monolayer changes"], "substrate": "The cell has Mo₁₆Se₃₂ and one adatom, in 13.22 × 13.22 Å at 60°, and is 18.8 Å high. The sheet is free-standing, with no atom held, and its unstrained r²SCAN+rVV10 lattice constant is 3.304 Å. The clean slab was relaxed in each semilocal method, also from one random shake, which found nothing lower by over 0.02 eV.", "method": {"r²SCAN+rVV10": "Plane-wave PAW in the DFT code, with a cutoff of 450 eV (the middle of a smooth one), 2 × 2 k-points centred on Γ, Gaussian smearing of 0.01 eV extrapolated to zero, and a dipole correction. Spin is collinear, with a free moment. Each site and saddle is converged to 0.03 eV/Å on DFT's own forces, and each saddle's DFT curvature along its path is negative or nearly zero, unless a doubt says otherwise. Forces had an SCF tolerance of 1e-6 eV an atom, which is looser than the default. Each energy had the default, and the program's search for lower electronic states.", "rev-vdW-DF2": "Converged in the same way at its own lattice constant (-0.0%), with a cutoff of 420 eV. Its points began at r²SCAN+rVV10's, and it had no search of its own for other sites or paths.", "PBEsol": "Converged in the same way at its own lattice constant (-1.1%), with a cutoff of 420 eV. Its points began at r²SCAN+rVV10's, and it had no search of its own for other sites or paths.", "HSE06+D3(BJ)": "Single points on r²SCAN+rVV10's structures, at 420 eV, with the search for lower electronic states. D3 has its published weights, under which its coefficients can jump along a path, so the barriers are HSE06's without it. Only each route's highest saddle was repeated.", "search": "The learned potential PET-MAD-S v1.6.0 and then PET-OMat-S v1.0.0, corrected to this case's 25 r²SCAN+rVV10 points, proposed the structures. From 7 unlike places it found 1 site and traced 1 path between sites. Exchange with the surface's atoms isn't covered. Every energy here is DFT's, but which sites a saddle joins, and the stability of each point in other directions, rest on that corrected potential.", "left_out": "The energies have no zero-point or thermal part, and no spin–orbit coupling. The cell is neutral, and the surface has no defects but those named."}, "known_errors": ["Against 87 measured barriers on flat faces, mostly of metals, r²SCAN+rVV10's median error is 26% (0.08 eV), more often too high than too low, which misses our mark of 20%. Between cases that share an adatom or a substrate and differ by over 0.1 eV, it has the right order in 169 of 186 pairs, with a mean error of 47% of the mean difference. The measurements have errors too, and those of different laboratories sometimes differ severalfold. Only 9 of them aren't on metals (Ge(001), Si(001), TiO2(110), graphene), and there the median error is 31% (0.09 eV), or 26% in PBEsol.", "Against 26 measured adsorption energies of metal atoms, nearly all on metals, r²SCAN+rVV10's median error is 26% (0.53 eV; always guessing the measured median gives 15%), and it binds too strongly in 21. That misses our mark of 10%.", "A harder search from other starts, begun on another potential, was made for 10 random cases of this sort. It changed 1 of 8 barriers by over 0.03 eV (+0.03 eV), and 1 more had a value in only one of the searches. Rearranged structures are only met by chance, and it met one over 0.1 eV below the usual search's lowest in none of those cases. In one its lowest site was 0.4 eV (15%) higher.", "In 5 random cases on sheets, a wider cell changed barriers by a mean of 0.01 eV (2% of their mean size) and at most 0.02 eV, and adsorption energies by a mean of 0.03 eV (1% of their mean size) and at most 0.08 eV. In 1 case the larger cell gave no barrier."], "meanings": "An adsorption energy is from the clean slab and the free atom, and is negative where the atom binds. A barrier for hopping is the highest saddle on the lowest route that was found from the adatom's lowest site to a copy of it, less that site's energy. A structure counts as rearranged, and not as a site, if an atom of the slab has left its place, or if the adatom lies over 2 Å below where it would touch the slab from above (by covalent radii).", "doubts": ["Some of these results are doubtful; see the notes after them."], "energies_eV": {"barrier for hopping, in the easiest direction": {"r²SCAN+rVV10": 0.701, "HSE06": 0.714}, "adsorption energy": {"r²SCAN+rVV10": -2.504, "HSE06+D3(BJ)": -2.52}, "adsorption energy in the rearranged structure": {"r²SCAN+rVV10": -5.301}}, "agreement_between_methods": ["The barrier for hopping spans 0.091 eV among these 4 methods, or 12% of their mean size.", "The adsorption energy spans 0.509 eV among these 4 methods, or 20% of their mean size.", "They agree on the sign of each energy that more than one of them gives."], "routes_in_r²SCAN+rVV10": {"barrier for hopping, in the easiest direction": "Routes of this height span the whole plane. On the corrected potential one of them has 1 move, of 3.3 Å, and advances by (-3.3, 0.0) Å."}, "sites_and_saddles_in_r²SCAN+rVV10": {"lowest site": {"place": "the site above Mo", "nearest_neighbours_A": "3 Se at 2.49, 1 Mo at 3.15", "height_over_the_clean_slab's_outermost_atom_A": 1.55, "most_displaced_atom_of_the_slab": "Se, by 0.14 Å", "adatom's_Bader_charge_e": 0.85, "adatom's_Hirshfeld_moment_muB": 2.73, "cell's_moment_muB": 5.0, "highest_filled_and_lowest_empty_level_at_the_sampled_k_points_from_the_vacuum_eV": {"r²SCAN+rVV10": [-4.44, -3.81], "HSE06+D3(BJ)": [-4.46, -3.47]}, "atoms_around_the_adatom_A": "Ta 0.00 0.00 0.00; Se 0.00 -2.01 -1.47; Se 1.74 1.01 -1.46; Se -1.75 1.01 -1.46; Mo 0.00 0.00 -3.15; Se 3.32 -1.92 -1.55; Se -3.32 -1.92 -1.55; Se 0.00 3.84 -1.55"}, "saddle of the hop": {"energy_over_the_lowest_site_eV": 0.701, "place": "0.7 Å from a hexagon's centre", "nearest_neighbours_A": "2 Se at 2.48", "height_over_the_clean_slab's_outermost_atom_A": 1.75, "most_displaced_atom_of_the_slab": "Se, by 0.10 Å", "adatom's_Bader_charge_e": 0.73, "adatom's_Hirshfeld_moment_muB": 3.22, "cell's_moment_muB": 5.0, "highest_filled_and_lowest_empty_level_at_the_sampled_k_points_from_the_vacuum_eV": {"r²SCAN+rVV10": [-4.27, -3.82], "HSE06+D3(BJ)": [-4.37, -3.62]}, "adatom's_rough_share_of_the_motion_along_the_path": 0.96, "atoms_around_the_adatom_A": "Ta 0.00 0.00 0.00; Se -1.74 -0.25 -1.74; Se 1.75 -0.25 -1.74; Se 0.00 2.55 -1.69; Se 0.00 -3.14 -1.71; Mo 0.00 -1.24 -3.40; Mo -1.67 1.65 -3.40; Mo 1.67 1.65 -3.40"}, "rearranged structure": {"energy_over_the_lowest_site_eV": -2.797, "nearest_neighbours_A": "1 Se at 2.32, 2 Se at 2.63, 2 Mo at 2.66", "height_over_the_clean_slab's_outermost_atom_A": 0.24, "most_displaced_atom_of_the_slab": "Se, by 2.23 Å, with its neighbours 1 Ta at 2.32 Å", "adatom's_Bader_charge_e": 1.3, "adatom's_Hirshfeld_moment_muB": 0.22, "cell's_moment_muB": 1.0, "highest_filled_and_lowest_empty_level_at_the_sampled_k_points_from_the_vacuum_eV": {"r²SCAN+rVV10": [-5.53, -5.03]}, "atoms_around_the_adatom_A": "Ta 0.00 0.00 0.00; Se 0.00 1.27 1.94; Se -1.63 -2.05 -0.21; Se 1.63 -2.05 -0.21; Mo -1.69 -0.17 -2.05; Mo 1.70 -0.17 -2.05; Mo 0.00 2.57 -1.93; Se -3.27 0.79 -0.31; Se 3.27 0.79 -0.31; Mo 0.00 -3.03 -1.92; Se 0.00 0.75 -3.67; Se -1.62 3.57 -0.28; Se 1.62 3.57 -0.28"}}, "clean_surface": {"band_edges_on_a_Γ_centred_3x3_mesh_from_the_vacuum_eV": {"r²SCAN+rVV10": [-5.58, -4.01], "HSE06+D3(BJ)": [-5.72, -3.81]}, "the_same_at_the_k_points_of_the_adatom's_runs,_which_can_miss_the_edges": {"r²SCAN+rVV10": [-5.69, -3.86], "HSE06+D3(BJ)": [-5.86, -3.64]}}, "free_atom": {"moment_muB": {"r²SCAN+rVV10": 3.0, "rev-vdW-DF2": 3.0, "PBEsol": 3.0, "HSE06+D3(BJ)": 3.0}}, "notes_on_the_results": {"doubts": ["The search met a structure in which the atom has gone beneath the surface, or displaced or reacted with its atoms, and which is 2.80 eV lower in r²SCAN+rVV10. So any barriers are those of a metastable adatom, and the barrier to that structure, which wasn't calculated, may be lower.", "In r²SCAN+rVV10 a path between sites that is lower than the hop leads down into a rearranged structure, on the corrected potential. It wasn't counted as a hop, so the atom may well sink or react before it hops, and no rates are given."]}, "run_times": ["r²SCAN+rVV10 scan of a sheet's lattice constant in the DFT code (3 atoms): 17 s on 8 vCPUs (AMD EPYC).", "r²SCAN+rVV10 relaxation of a clean slab (48 atoms): 177 s on 16 vCPUs (AMD EPYC).", "search for sites and paths on the learned potential PET-MAD-S v1.6.0 (49 atoms): 139 s on 8 vCPUs (AMD EPYC).", "r²SCAN+rVV10 single points that steer the search in the DFT code, 4 runs (49 atoms): 151 to 558 s each on 16 vCPUs (AMD EPYC, AMD EPYC 9755, Intel Xeon Platinum 8488C).", "search for sites and paths on the learned potential PET-MAD-S v1.6.0, corrected to the DFT points so far, 2 runs (49 atoms): 165 to 389 s each on 8 vCPUs (AMD EPYC).", "r²SCAN+rVV10 points that settle a minimum, and its search for lower states, in the DFT code, 2 runs (49 atoms): 296 to 501 s each on 16 vCPUs (AMD EPYC, Intel Xeon).", "r²SCAN+rVV10 points that settle a saddle, and its search for lower states, in the DFT code, 2 runs (49 atoms): 285 to 444 s each on 16 vCPUs (AMD EPYC).", "search for sites and paths on the learned potential PET-OMat-S v1.0.0, corrected to the DFT points so far, 2 runs (49 atoms): 100 to 110 s each on 8 vCPUs (AMD EPYC).", "r²SCAN+rVV10 single point of a clean slab, with the search for lower states, in the DFT code (48 atoms): 176 s on 16 vCPUs (AMD EPYC).", "r²SCAN+rVV10 states of a free atom in the DFT code (1 atoms): 49 s on 8 vCPUs (AMD EPYC).", "r²SCAN+rVV10 single point of a clean slab, for its band edges, in the DFT code (48 atoms): 9 s on one H200.", "r²SCAN+rVV10 single points for the adatom's vibrations in the DFT code, 2 runs (49 atoms): 204 to 438 s each on 16 vCPUs (AMD EPYC, Intel Xeon Platinum 8488C).", "rev-vdW-DF2 scan of a sheet's lattice constant in the DFT code (3 atoms): 22 s on 8 vCPUs (AMD EPYC).", "rev-vdW-DF2 relaxation of a clean slab, 2 runs (48 atoms): 13 to 74 s each on 16 vCPUs (AMD EPYC).", "rev-vdW-DF2 single point of a clean slab, with the search for lower states, in the DFT code (48 atoms): 49 s on 16 vCPUs (AMD EPYC).", "rev-vdW-DF2 states of a free atom in the DFT code (1 atoms): 31 s on 8 vCPUs (AMD EPYC).", "rev-vdW-DF2 points that settle a minimum, and its search for lower states, in the DFT code (49 atoms): 279 s on 16 vCPUs (AMD EPYC).", "rev-vdW-DF2 points that settle a saddle, and its search for lower states, in the DFT code (49 atoms): 236 s on 16 vCPUs (Intel Xeon).", "PBEsol scan of a sheet's lattice constant in the DFT code (3 atoms): 14 s on 8 vCPUs (AMD EPYC).", "PBEsol relaxation of a clean slab, 2 runs (48 atoms): 9 to 67 s each on 16 vCPUs (AMD EPYC).", "PBEsol single point of a clean slab, with the search for lower states, in the DFT code (48 atoms): 39 s on 16 vCPUs (AMD EPYC).", "PBEsol states of a free atom in the DFT code (1 atoms): 16 s on 8 vCPUs (AMD EPYC).", "PBEsol points that settle a minimum, and its search for lower states, in the DFT code (49 atoms): 165 s on 16 vCPUs (Intel Xeon).", "PBEsol points that settle a saddle, and its search for lower states, in the DFT code (49 atoms): 269 s on 16 vCPUs (Intel Xeon).", "HSE06+D3(BJ) single point of a clean slab, with the search for lower states, in the DFT code (48 atoms): 41 s on one H200.", "HSE06+D3(BJ) states of a free atom in the DFT code (1 atoms): 51 s on 8 vCPUs (AMD EPYC).", "HSE06+D3(BJ) single point of a clean slab, for its band edges, in the DFT code (48 atoms): 15 s on one H200.", "HSE06+D3(BJ) single points, with the search for lower states, in the DFT code (49 atoms): 190 s on one H100."]}